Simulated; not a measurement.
{"formula": "Y6InAs2Te3", "space_group": "C2/m", "property": "electric field gradients and quadrupole couplings", "method": {"name": "r²SCAN+rVV10", "program": "dft", "known_error": "In our tests on 74 crystals, 83 quadrupole couplings of various elements lay typically 10% from the measured ones, and within 25% four times in five, though small ones can be far off."}, "notes": ["The gradients are for atoms at rest. Vzz is the tensor's principal value of largest size. A coupling is the size of eQVzz/h, for the isotope's tabulated quadrupole moment Q (Stone, IAEA, INDC(NDS)-0833, 2021). A site's number counts its element's sites in the structure's order.", "Spin–orbit coupling is left out, which can move the gradients at and beside In and Te. In our tests it moved some heavy elements' by next to nothing, and Bi's in Bi₂Se₃ by over half."], "caution": "Some of these results are doubtful; see the notes after them.", "values": {"sites": {"Y1": {"Vzz_1e21_V_per_m2": -3.25, "asymmetry": 0.11}, "Y2": {"Vzz_1e21_V_per_m2": 0.42, "asymmetry": 0.32}, "Y3": {"Vzz_1e21_V_per_m2": 2.88, "asymmetry": 0.02}, "In": {"Vzz_1e21_V_per_m2": 10.7, "asymmetry": 0.18, "isotope": "115In", "quadrupole_coupling_size_MHz": 200, "highest_NQR_line_MHz": 33.3}, "As": {"Vzz_1e21_V_per_m2": 1.21, "asymmetry": 0.4, "Vzz_axis": "at 66° to its shortest bond (to Y)", "isotope": "75As", "quadrupole_coupling_size_MHz": 9.08, "highest_NQR_line_MHz": 4.66}, "Te1": {"Vzz_1e21_V_per_m2": 4.21, "asymmetry": 0.98}, "Te2": {"Vzz_1e21_V_per_m2": 2.68, "asymmetry": 0.09}}}, "structure": {"cell": {"a": 18.735, "b": 4.201, "c": 8.692, "beta": 104.13}, "sites": [["Y", "4i", 0.1646, 0, 0.1041], ["Y", "4i", 0.174, 0, 0.5671], ["Y", "4i", 0.4929, 0, 0.7515], ["In", "2a", 0, 0, 0], ["As", "4i", 0.3317, 0, 0.6625], ["Te", "2c", 0, 0, 0.5], ["Te", "4i", 0.3335, 0, 0.1686]], "relaxed_in": "r²SCAN+rVV10", "starting_structure": "a calculated one from the Alexandria database"}, "ground_state": {"method": "r²SCAN+rVV10", "program": "dft", "energy_above_hull_meV_per_atom": 48, "magnetic_order": "none"}, "notes_on_the_results": {"notes": ["By Löwdin's projections, As's p orbital along the axis of Vzz holds 1.37 electrons, and the two across it 1.35 each on average. These counts move charge from anions to cations, so they compare only between sites with like neighbours, and to about 0.03 electron. In our tests an imbalance of under 0.2 electron followed the gradient poorly.", "At Y1, Y2, Y3, In, Te1 and Te2, a coarser mesh of k-points may change the gradient by up to a quarter, or by 0.04 × 10²¹ V/m² where it is small.", "Where the asymmetry is near 1, Vzz's sign and axis say little."]}, "run_times": {"this_property": ["r²SCAN+rVV10 single point with electric field gradients, 2 runs (12 atoms): 17 s (288 k-points) and 29 s (600 k-points) on 16 vCPUs (AMD EPYC).", "r²SCAN+rVV10 single point (12 atoms, 288 k-points): 31 s on 16 vCPUs (AMD EPYC).", "Together these used 21 vCPU-minutes."]}}